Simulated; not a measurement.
{"formula": "CaNi2O4", "space_group": "P2/c", "property": "electric field gradients and quadrupole couplings", "method": {"name": "r²SCAN+U (U = 2.4 eV on Ni)", "program": "our DFT code", "known_error": "In our tests on 74 crystals, none a known magnet or with a U, 83 quadrupole couplings lay typically 10% from the measured ones, but small ones can be far off, and in four salts with nearly degenerate d orbitals Fe's Mössbauer splittings were mostly 1.6 to 3 times too large."}, "notes": ["The gradients are for atoms at rest. Vzz is the tensor's principal value of largest size. A coupling is the size of eQVzz/h, for the isotope's tabulated quadrupole moment Q (Stone, IAEA, INDC(NDS)-0833, 2021). A site's number counts its element's sites in the structure's order.", "The gradients are those of the magnetic state, whose order, uneven filling of the orbitals or slight distortion can give a site a gradient or an asymmetry that the structure's symmetry forbids. Where it makes a site's atoms differ, the largest is given. An NQR line leaves out the hyperfine field of that order, which would split it.", "The remaining notes are on the crystal's structure and ground state.", "In our tests on oxides, the gap in r²SCAN with a U missed measured ones by 0.5 eV on average, and was about as often too wide as too narrow.", "r²SCAN+U can choose the wrong magnetic order, or give one to a crystal that really has none.", "With a U, an order of the d orbitals can distort a crystal far more than it really does."], "caution": "Some of these results are doubtful; see the notes after them.", "structure": {"cell": {"a": 5.841, "b": 4.939, "c": 11.923, "beta": 114.74}, "sites": [["Ca", "2e", 0, 0.1367, 0.25], ["Ca", "2f", 0.5, 0.5277, 0.25], ["Ni", "2a", 0, 0, 0], ["Ni", "2d", 0.5, 0, 0], ["Ni", "4g", 0.2415, 0.4962, 0.9915], ["O", "4g", 0.1161, 0.3222, 0.0987], ["O", "4g", 0.1967, 0.1741, 0.9033], ["O", "4g", 0.3019, 0.1838, 0.586], ["O", "4g", 0.3861, 0.3276, 0.3969]], "relaxed_in": "r²SCAN+U (U = 2.4 eV on Ni)", "starting_structure": "a calculated one from the Materials Project"}, "values": {"sites": {"Ca1": {"Vzz_1e21_V_per_m2": -4.32, "asymmetry": 0.24, "isotope": "43Ca", "quadrupole_coupling_size_MHz": 4.26, "highest_NQR_line_MHz": 0.908}, "Ca2": {"Vzz_1e21_V_per_m2": -4.77, "asymmetry": 0.28, "isotope": "43Ca", "quadrupole_coupling_size_MHz": 4.7, "highest_NQR_line_MHz": 0.999}, "Ni1": {"Vzz_1e21_V_per_m2": -5.17, "asymmetry": 0.15, "isotope": "61Ni", "quadrupole_coupling_size_MHz": 20.3, "highest_NQR_line_MHz": 10.2}, "Ni2": {"Vzz_1e21_V_per_m2": 6.28, "asymmetry": 0.81, "isotope": "61Ni", "quadrupole_coupling_size_MHz": 24.6, "highest_NQR_line_MHz": 13.6}, "Ni3": {"Vzz_1e21_V_per_m2": -2.96, "asymmetry": 0.22, "isotope": "61Ni", "quadrupole_coupling_size_MHz": 11.6, "highest_NQR_line_MHz": 5.83}, "O1": {"Vzz_1e21_V_per_m2": -5.25, "asymmetry": 0.48, "Vzz_axis": "towards a neighbouring Ni", "isotope": "17O", "quadrupole_coupling_size_MHz": 3.25, "highest_NQR_line_MHz": 0.936}, "O2": {"Vzz_1e21_V_per_m2": -6.38, "asymmetry": 0.78, "Vzz_axis": "at 85° to its shortest bond (to Ni)", "isotope": "17O", "quadrupole_coupling_size_MHz": 3.95, "highest_NQR_line_MHz": 1.08}, "O3": {"Vzz_1e21_V_per_m2": -6.59, "asymmetry": 0.56, "Vzz_axis": "at 83° to its shortest bond (to Ni)", "isotope": "17O", "quadrupole_coupling_size_MHz": 4.08, "highest_NQR_line_MHz": 1.16}, "O4": {"Vzz_1e21_V_per_m2": 5.53, "asymmetry": 0.71, "Vzz_axis": "at 21° to its shortest bond (to Ni)", "isotope": "17O", "quadrupole_coupling_size_MHz": 3.43, "highest_NQR_line_MHz": 0.951}}}, "ground_state": {"method": "r²SCAN+U", "program": "our DFT code", "energy_above_hull_meV_per_atom": 7, "magnetic_order": "ferrimagnetic", "kind_of_order_is_decided_in_this_method": false}, "notes_on_the_results": {"notes": ["By Löwdin's projections, O2's p orbital along the axis of Vzz holds 1.79 electrons, and the two across it 1.62 each on average; O3's p orbital along the axis of Vzz holds 1.78 electrons, and the two across it 1.62 each on average; O4's p orbital along the axis of Vzz holds 1.59 electrons, and the two across it 1.73 each on average. These counts move charge from anions to cations, so they compare only between sites with like neighbours, and to about 0.03 electron. In our tests an imbalance of under 0.2 electron followed the gradient poorly.", "The gradient at Ni1, Ni2 and Ni3 is less sure than the known error says. In our repeats of gradients over 0.3 × 10²¹ V/m² that passed our other checks, our DFT code's and VASP's sizes differed by over a quarter at 17 of 48 sites of Ni and 12 of 44 of Ir, against 4% of all others.", "Where the asymmetry is near 1, Vzz's sign and axis say little.", "The remaining notes are on the crystal's structure and ground state.", "The crystal's relaxation began in space group Pmmn with 28 atoms in the primitive cell, and didn't keep that symmetry.", "The magnetic order is undecided, since the lowest states are too close to rank with confidence.", "The gap depends on the order: in r²SCAN+U and on the same k-points, another state, with a net moment of 1.5 μB per formula unit, has a gap that is 0.25 eV narrower.", "Against the structure on which the magnetic orders were first compared, the lowest one's relaxation strains the crystal by up to 4.4% and shifts atoms by up to 0.27 Å.", "The electrons with a U may settle in several states, and this is the lowest that a search found in this cell."]}, "run_times": {"this_property": ["Our DFT code, r²SCAN+U single point with electric field gradients (28 atoms, 128 k-points, spin-polarised): 74 s on 16 vCPUs (AMD EPYC).", "Our DFT code, r²SCAN+U single point (28 atoms, 128 k-points, spin-polarised): 1.7 min on 16 vCPUs (AMD EPYC).", "Together these used 47 vCPU-minutes."]}}